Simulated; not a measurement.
{"formula": "LaRhCuGa2", "space_group": "I-4m2", "property": "optical response and colour of a metal", "method": {"name": "r²SCAN", "program": "dft", "known_error": "In our tests on 21 metals, its reflectance near 633 nm missed the measured one by 4 percentage points in the median, but by 19 to 28 in copper, TiN and AuAl₂, and in an earlier test by 38 in VN."}, "notes": ["The spectrum is that of independent particles, without local fields or spin–orbit coupling. The free electrons' damping isn't calculated, but taken as 0.1 eV. The transitions between bands are smeared by 0.1 eV, and their lifetimes, which would smooth peaks and dips, are left out.", "A reflectance is a flat surface's at normal incidence, and the colour is that of its mirror reflection in daylight. They and ε are means over polarisations. The film is free-standing and has that mean ε, and the sunlight is AM1.5G. The sphere is far smaller than the wavelength, and a value for a range is a mean over photon energy.", "r²SCAN puts the filled d bands of Cu too high, so any transitions from them begin too low, in a true metal by some tenths of an eV. r²SCAN misplaces the f levels of La, so the transitions from or to them are unreliable.", "The lowest plasmon is taken as the first energy at which ε₁ rises through zero with an ε₂ under 2, or under 5 if that zero is sharp. The strongest peak of energy loss can lie far higher. Over 8 eV ε₁ often grazes zero, so the plasmon can be many eV wide, and another zero could have counted. Its energy hasn't been tested against measurement."], "caution": "The crystal's structure or ground state is in some doubt; see the notes after the results.", "structure": {"cell": {"a": 4.328, "c": 10.013}, "sites": [["La", "2a", 0, 0, 0], ["Rh", "2c", 0, 0.5, 0.25], ["Cu", "2d", 0, 0.5, 0.75], ["Ga", "4e", 0, 0, 0.3678]], "relaxed_in": "r²SCAN", "starting_structure": "a calculated one from the Open Quantum Materials Database"}, "values": {"unscreened_plasma_energy_of_free_electrons_eV": 4.39, "least_unscreened_plasma_energy_over_polarisations_eV": 4.3, "polarisation_of_plasmon_and_onset": "none, as they are those of the mean ε", "lowest_plasmon_eV": 13.14, "interband_onset_eV": null, "reflectance_percent": {"450 nm": 44, "550 nm": 50, "633 nm": 57, "650 nm": 57}, "permittivity_at_633_nm": {"ε1": -5.0, "ε2": 12}, "interband_ε2": {"0.5 eV": 104, "0.75 eV": 67, "1 eV": 29, "1.25 eV": 16, "1.5 eV": 11, "2 eV": 12, "3 eV": 9.6, "5 eV": 7.7}, "plasmonic_quality_−ε1/ε2_at_633_nm": 0.41, "colour_CIELAB": {"L*": 76, "a*": 4, "b*": 7, "C*": 8}, "sunlight_absorbed_by_an_opaque_piece_percent": 37, "daylight_through_a_10_nm_film_percent": 39, "width_of_hyperbolic_range_eV": 0.0, "absorption_of_a_small_sphere_in_water_um2_per_um3": {"400 to 700 nm": 24, "700 to 1350 nm": 6.3}, "mean_interband_ε2_from_800_to_2500_nm": 40}, "ground_state": {"method": "r²SCAN", "program": "dft", "energy_above_hull_meV_per_atom": 81, "magnetic_order": "none"}, "notes_on_the_results": {"notes": ["The free electrons' plasma energy is 4.39 eV (4.3 across c and 4.6 along c). The mean ε₁ first rises through zero at 2.55 eV, but with an ε₂ of 9.6 that is too damped to count as a plasmon. The lowest zero that is sharp, or has little loss, is the plasmon at 13.14 eV.", "Up to 8 eV, the mean ε₂ of the transitions between bands has a local peak of 8.6 at 4.2 eV. It is already over 1 at 0.3 eV, the lowest energy that is looked at, so no onset is given. A clear window, in which it stays under 1 just above the plasmon, is looked for only where the plasmon lies under 5 eV.", "At 633 nm, depending on the polarisation, it reflects 56% across c and 59% along c, a contrast of 3 points.", "The absorption of a small sphere of it in water has no strong, clear peak between 0.5 and 5 eV, but rises to 58 μm² per μm³ by 5 eV. The sphere's plasmon needs ε₁ near −3.5 and a small ε₂.", "From 2.23 eV to 3.19 eV, ε₁ is negative for one polarisation and positive for another, and that is the widest of several such stretches. But to count as hyperbolic it has to be larger in size than ε₂ in both, and no such range is 0.05 eV wide. Within that stretch it comes nearest at 2.46 eV, where ε is −2.6 + 9.1i across c and 2.4 + 8.5i along c.", "The remaining notes are on the crystal's structure and ground state.", "Another structure of this formula, one from OQMD in space group P4/nmm, lies 79 meV per atom below the crystal."]}, "run_times": {"this_property": ["r²SCAN single point with independent-particle optics (5 atoms, 600 k-points, 83 bands, k·p interpolation between the k-points): 33 s on 4 vCPUs (AMD EPYC)."]}}